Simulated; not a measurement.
{"reaction": "BH2Br → BHBr + H", "what": "Loss of H from bromoborane as a radical, in the gas", "about": "Each species is calculated as one uncharged molecule in vacuum, in its lowest form found, whatever its form in a real solid, liquid or vapour. Molecules are chosen to fill series, and some have never been made.", "series": ["Loss of H from MH2Br as a radical, in the gas", "Loss of X from BBrX2 as a radical, in the gas", "Loss of H from BH2Z as a radical, in the gas", "Loss of H from BHₙBr₃₋ₙ as a radical, in the gas"], "method": {"program": "The DFT code, in Gaussian basis sets, with all electrons and scalar relativity (X2C).", "structures": "Shapes, conformers and spins were searched with the learned potential OrbMol-v2. The lowest few of each spin were then relaxed in PBE0-D3(BJ), which also gave the harmonic vibrations. That used x2c-TZVPPall on C and H, and the energies' basis on other atoms.", "energies": "Single points on those structures, each with a search for lower electronic states, in x2c-TZVPPall (quadruple zeta from K on) with added diffuse functions, and with no counterpoise correction. Open shells are unrestricted, and so is a singlet where that lowers it. Each species has the spin that is lowest in ωB97M-V, which is the main method. ωB97M(2) is a double hybrid.", "CCSD(T)": "On restricted Hartree–Fock orbitals, in x2c-TZVPPall, plus MP2's change on going to x2c-QZVPPall with added diffuse functions. Hf to Hg instead have cc-pwCVTZ-PP and cc-pwCVQZ-PP, with core potentials. The valence is correlated, with any shells just under it, and the rest is frozen. It isn't extrapolated to a complete basis.", "thermal_terms": "An ideal gas at 1 bar, of rigid rotors with PBE0-D3(BJ)'s unscaled harmonic vibrations. The entropy of modes under about 100 cm⁻¹ is damped by Grimme's formula. Only one conformer counts, so entropies and free energies of floppy molecules are rough. All the methods share these terms, and the spin–orbit shift.", "charges_and_bond_orders": "Intrinsic charges and spin populations come from the DFT code's own form of intrinsic atomic orbitals, and bond orders are Wiberg–Mayer indices in similar orbitals.", "spin_orbit_coupling": "Only degenerate radicals' first-order lowering is counted, from their PBE0 orbitals, or for a free atom from the DFT code's built-in PBE atom."}, "check_against_measurements": "This reaction counts as unchecked, as the check had too few cases like it. On 36 measured main-group bond enthalpies (nearly all to H, halogens or alkyls, and none of them to Ga or In), ωB97M-V is off by a mean of 10 kJ/mol (3.1%), and passes the marks that were set beforehand.", "check_of_the_search": "Of 139 random reactions that were searched again, with 2.5 times the effort and other random starts, 0 of 263 species and 2 of 32 saddles came out over 4 kJ/mol lower. The largest fall in a barrier was 41 kJ/mol (13%). The reaction enthalpies moved by a mean of 0.1 kJ/mol (0.04%). That leaves out 1 whose repeat hadn't ended.", "products_less_reactants": {"enthalpy_at_298_K_kJ_per_mol": {"ωB97M-V": 441.1, "PBE0-D3(BJ)": 418.6, "r²SCAN-D4": 414.0, "ωB97M(2)": 437.8, "CCSD(T)": 435.0}, "agreement": "The 5 values agree on its sign. They span 27 kJ/mol, or 6% of ωB97M-V's.", "its_parts_kJ_per_mol": {"ωB97M-V electronic energy": 464.0, "spin–orbit shift": 0.0, "PBE0-D3(BJ) zero-point energy": -28.8, "heating to 298 K": 6.0}, "PBE0-D3(BJ)_entropy_at_298_K_J_per_mol_K": 120, "ωB97M-V_Gibbs_energy_at_1_bar_kJ_per_mol": {"298 K": 405, "500 K": 380, "700 K": 354}, "D3(BJ)_dispersion's_part_of_PBE0's_value_kJ_per_mol": 0.8}, "the_broken_bond_in_PBE0-D3(BJ)": {"ligand": "H", "distances_Å": {"B–H": 1.188}, "bond_order": 0.97, "relaxed_force_constant_N_per_m": 390, "ligand's_intrinsic_charge_e": 0.04, "ligand's_Bader_charge_e": -0.62, "electronic_energy_to_part_the_unrelaxed_fragments_kJ_per_mol": 443, "their_relaxation_afterwards_kJ_per_mol": {"the rest": -2, "the ligand": 0}}, "ceilings_on_the_rate": {"method": "A rough ceiling, as no path was searched: the equilibrium constant, times the rate at which the two products would rejoin if every collision of hard spheres 5 Å across did so, and at most kT/h. A barrier to rejoining, a change of spin or the need to line up makes the real rate lower, perhaps by powers of ten. It's the forward rate alone, in the high-pressure limit, so a small molecule at a reactor's pressure can be far slower, and a surface far faster. The rates aren't checked against measurements, and an error of 10 kJ/mol changes one 8-fold at 300 °C. The methods share their entropies, whose error can be tenfold too, and isn't in the spread.", "200 °C": {"log10_of_the_rate_per_s": {"ωB97M-V": -31.8, "PBE0-D3(BJ)": -29.3, "r²SCAN-D4": -28.8, "ωB97M(2)": -31.4, "CCSD(T)": -31.1}, "spread_across_methods_in_powers_of_ten": 3.0, "in_ωB97M-V": {"set_by": "the products' parting", "ΔH_kJ_per_mol": 444, "log10_of_the_prefactor_of_exp(−ΔH/RT)_per_s": 17.2}}, "300 °C": {"log10_of_the_rate_per_s": {"ωB97M-V": -23.2, "PBE0-D3(BJ)": -21.2, "r²SCAN-D4": -20.8, "ωB97M(2)": -22.9, "CCSD(T)": -22.7}, "spread_across_methods_in_powers_of_ten": 2.5, "in_ωB97M-V": {"set_by": "the products' parting", "ΔH_kJ_per_mol": 445, "log10_of_the_prefactor_of_exp(−ΔH/RT)_per_s": 17.3}}, "400 °C": {"log10_of_the_rate_per_s": {"ωB97M-V": -17.3, "PBE0-D3(BJ)": -15.5, "r²SCAN-D4": -15.1, "ωB97M(2)": -17.0, "CCSD(T)": -16.8}, "spread_across_methods_in_powers_of_ten": 2.1, "in_ωB97M-V": {"set_by": "the products' parting", "ΔH_kJ_per_mol": 446, "log10_of_the_prefactor_of_exp(−ΔH/RT)_per_s": 17.4}}}, "species": [{"species": "BH2Br", "name": "bromoborane", "formula": "H2BBr", "spin": "singlet", "starts_relaxed": {"by the learned potential": 16, "by DFT, until clearly higher": 3}, "in_PBE0-D3(BJ)": {"bonds_to_the_centre": [{"ligand": "H", "count": 2, "distances_Å": {"B–H": 1.188}, "bond_order": 0.97, "relaxed_force_constant_N_per_m": 390, "ligand's_intrinsic_charge_e": 0.04}, {"ligand": "Br", "count": 1, "distances_Å": {"B–Br": 1.889}, "bond_order": 1.38, "relaxed_force_constant_N_per_m": 307, "ligand's_intrinsic_charge_e": 0.0}], "angles_degrees": {"Br–B–H": [118], "H–B–H": [124]}, "centre's_charge_e": {"intrinsic": -0.08, "Bader": 1.85}, "dipole_moment_D": 0.52, "highest_filled_level_eV": -8.2, "orbital_gap_eV": 6.2, "zero_point_energy_kJ_per_mol": 54.0, "entropy_at_298_K_J_per_mol_K": 246, "strongest_harmonic_infrared_bands_[cm⁻¹,km/mol]": [[700, 56], [965, 20], [1191, 89], [2619, 94], [2742, 69]], "atoms_Å": "B 0.000 0.000 0.000; H 0.173 0.732 -0.920; H 0.828 -0.273 0.806; Br -1.708 -0.782 0.193"}}, {"species": "BHBr", "name": "bromohydridoboron", "formula": "HBBr", "spin": "doublet", "⟨S²⟩_in_ωB97M-V": 0.752, "starts_relaxed": {"by the learned potential": 8, "by DFT, until clearly higher": 3}, "in_PBE0-D3(BJ)": {"bonds_to_the_centre": [{"ligand": "H", "count": 1, "distances_Å": {"B–H": 1.192}, "bond_order": 0.98, "relaxed_force_constant_N_per_m": 379, "ligand's_intrinsic_charge_e": 0.04}, {"ligand": "Br", "count": 1, "distances_Å": {"B–Br": 1.865}, "bond_order": 1.5, "relaxed_force_constant_N_per_m": 319, "ligand's_intrinsic_charge_e": 0.06}], "angles_degrees": {"Br–B–H": [124]}, "centre's_charge_e": {"intrinsic": -0.1, "Bader": 1.22}, "centre's_intrinsic_spin_population": 0.92, "dipole_moment_D": 0.49, "highest_filled_level_eV": -6.16, "orbital_gap_eV": 3.91, "zero_point_energy_kJ_per_mol": 25.2, "entropy_at_298_K_J_per_mol_K": 251, "strongest_harmonic_infrared_bands_[cm⁻¹,km/mol]": [[727, 61], [837, 26], [2646, 74]], "atoms_Å": "B 0.000 0.000 0.000; H 0.533 0.294 -1.025; Br 0.755 -1.147 1.262"}}, {"species": "H", "name": "hydrogen atom", "formula": "H", "smiles": "[H]", "spin": "doublet", "⟨S²⟩_in_ωB97M-V": 0.75}], "run_times": ["search over shapes, conformers and spins, with the learned potential OrbMol-v2, 2 runs (3 to 4 atoms): 13 to 17 s each on 4 vCPUs (AMD EPYC).", "PBE0-D3(BJ) relaxations and vibrations, in the DFT code, 3 runs (1 to 4 atoms): 4 to 99 s each on 4 vCPUs (AMD EPYC, Intel Xeon).", "single points in four functionals, with PBE0's charges and bond orders, in the DFT code, 3 runs (1 to 4 atoms): 7 to 36 s each on 4 vCPUs (AMD EPYC, Intel Xeon).", "CCSD(T) in a triple-zeta basis, and MP2 in a quadruple-zeta one, in the DFT code, 3 runs (1 to 4 atoms): 2 to 13 s each on 4 vCPUs (AMD EPYC).", "PBE0-D3(BJ) single points of the two unrelaxed fragments, in the DFT code (3 atoms): 5 s on 4 vCPUs (AMD EPYC)."]}